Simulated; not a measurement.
{"step": "TiBr2* + H* → TiBr* + HBr*", "face": "γ-TiAl(110)", "about": "Part of a network of reactions for the thermal atomic layer deposition of TiAl on itself. The slab was cut from the crystal at rev-vdW-DF2's lattice (a = 2.808, c = 4.064 Å), and is 8.4 Å thick, with its lowest 57% of atoms held and Al outermost. Its indices are those of the usual four-atom cell, whose a is √2 times that one. In rev-vdW-DF2 it had the lowest surface energy, by only 1 to 3%, of 8 endings of 5 low-index faces that aren't polar, each in its smallest cell, at chemical potentials midway between those of the film's equilibria with its two neighbouring solids. In rev-vdW-DF2's tests of this slab with Cl, CO and an adatom, a finer k-mesh than the energies' moved an energy of adsorption by up to 0.02 eV (1.3%), a wider cell (where the site was the same) by 0.02 eV (1.4%), and more held layers by 0.09 eV (6.0%), where the percentages are of those energies' mean size. The film is taken to be this form of the crystal, though it may grow in another, or be amorphous. The clean slab has no moment in rev-vdW-DF2, but r²SCAN+rVV10 has a magnetic state that is 5 meV an atom lower, which isn't used.", "method": "Plane-wave PAW DFT in our DFT code. rev-vdW-DF2 made the structures and vibrations, from starts that learned potentials proposed, and r²SCAN+rVV10, optB88-vdW and RPBE are single points on those structures. optB88-vdW is close kin to rev-vdW-DF2, so their agreement shows little, and RPBE has no dispersion, so it binds large fragments too weakly. A star marks what is adsorbed. Each fragment is alone in its cell on a clean face, where a film that grows is crowded and rough. Energies are electronic, with no zero-point energy unless they say so. The slab is Al48Ti36, with its lowest 48 atoms held, in a cell of 1.37 nm² by 25 Å, with a dipole correction. Its k-mesh is 2×2 shifted for structures and 3×3 for energies, which are extrapolated from a Gaussian smearing of 0.2 eV. Each energy had a search for lower electronic states. rev-vdW-DF2's also tested for a magnet, and the other methods have spin only where it found one. Wavenumbers are with the slab held still, so by the reduced mass the stretch of a bond to one of its atoms is too low, by up to about half where that atom is much the lighter. Reactants and products are each at their lowest found, and apart, from runs that aren't among those timed here. Atoms count as bonded within 1.22 times the sum of their covalent radii plus 0.1 Å, and hollows of different stacking aren't told apart.", "search": "The learned potential PET-MAD began 18 scans and 40 guesses with the bonds half made, and refined the lowest, which it also tried at 24 other places. Another learned potential climbed from 32 copies of the lowest tops. DFT tried 3 of the lowest paths, and a lower one may exist. Moves between sites and conformers are taken to be faster than the step. One calculator jumped between all these structures, which is the likely cause of any warning on its trajectory's energy.", "known_errors": ["Against 15 barriers of small molecules on Ru, Rh, Ir and NiAl, derived from measurements (three are those of functionals that match molecular beams, one of them RPBE), the mean absolute error was 0.41 eV (46% of the mean size) in rev-vdW-DF2, 0.50 (55%) in r²SCAN+rVV10, 0.35 (39%) in optB88-vdW and 0.16 (18%) in RPBE. On average rev-vdW-DF2 put the 7 from the gas 0.56 eV (77%) too low, the 5 splittings on the surface 0.29 eV (31%) too low and the 3 recombinations 0.28 eV (22%) too high. In rev-vdW-DF2, 29 differences between them of over 0.2 eV (0.87 on average) were 58% off, and 86% had the right sign. So rev-vdW-DF2 missed our pass mark (0.2 eV and 25%, with differences under 50% off and 85% right in sign). RPBE met it. Trends between faces are barely tested. No measured case had a halogen, a precursor or a large ligand, or was on Mo or a silicide.", "In all 26 whole reactions that were checked against tabulated enthalpies (of metal halides, carbonyls and RuO₄), all four methods put the way from the gaseous precursor to the film too far uphill, by a mean 1.6 to 1.9 eV a molecule (47% to 57% of the mean size). Their spread doesn't show this error, and how it's shared among the steps is unknown.", "A random 162 steps were searched again on PET-MAD alone, about three times as hard and from another seed. In rev-vdW-DF2 its top was over 0.1 eV lower (about 14% of a typical barrier) in 24, and that much higher in 11. Only 10 of the lower ones were converged saddles that lead to the products, and those were at most 0.5 eV lower.", "As a test of the program alone, VASP made r²SCAN+rVV10 single points on the same structures for 1099 steps of smaller fragments without spin. Its barriers differed from our DFT code's by a mean 0.004 eV (0.6% of their mean size), and by at most 0.03."], "outcome": "The top is a saddle that was converged on DFT's forces, with a negative curvature along its mode. DFT relaxations from its two sides gave the structures before and after it. Those could stop at 0.05 eV/Å, so either may be a shelf and no true minimum.", "top_above_the_reactants_eV": {"rev-vdW-DF2": 2.48, "r²SCAN+rVV10": 2.73, "optB88-vdW": 2.52, "RPBE": 2.35, "range": "0.38 eV, 15% of their mean size (0.25 eV without RPBE)"}, "reaction_energy_eV": {"rev-vdW-DF2": 2.44, "r²SCAN+rVV10": 2.68, "optB88-vdW": 2.46, "RPBE": 2.21, "range": "0.47 eV, 19% of their mean size (0.24 eV without RPBE)", "signs": "agree"}, "rates": {"about": "By transition-state theory, at kT/h over the highest in free energy of the top and the two sides, with no tunnelling, diffusion or count of equivalent paths. Where two fragments meet, a constant is per site, and is to be multiplied by both coverages. The adsorbate's atoms vibrate harmonically on a rigid slab, with imaginary modes and those under 50 cm⁻¹ raised to that, which understates the entropy of what is loosely bound.", "°C": [200, 300, 400], "forward": {"rev-vdW-DF2_zero_point_change_to_the_top_eV": -0.09, "rev-vdW-DF2_prefactor_over_the_top_at_300_°C_per_s": "1.2e+13", "log10_rate_constant_per_s": {"rev-vdW-DF2": [-12.4, -7.9, -4.7], "r²SCAN+rVV10": [-15.0, -10.1, -6.6], "optB88-vdW": [-12.8, -8.2, -5.0], "RPBE": [-11.0, -6.8, -3.7], "range": [4.0, 3.3, 2.9], "range_without_RPBE": [2.6, 2.2, 1.9]}}, "backward": {"rev-vdW-DF2_zero_point_change_to_the_top_eV": -0.06, "rev-vdW-DF2_prefactor_over_the_top_at_300_°C_per_s": "1.0e+12", "log10_rate_constant_per_s": {"rev-vdW-DF2": [12.1, 12.1, 12.1], "r²SCAN+rVV10": [12.1, 12.1, 12.1], "optB88-vdW": [12.0, 12.0, 12.1], "RPBE": [11.2, 11.3, 11.4], "range": [0.9, 0.8, 0.7], "range_without_RPBE": [0.1, 0.1, 0.0]}}}, "in_rev-vdW-DF2": {"apart": {"TiBr2*": "Ti to 4 Al and 1 Ti; Br to 1 Al (×2)", "H*": "H to 1 Al and 2 Ti", "TiBr*": "Ti to 4 Al and 1 Ti; Br to 1 Al", "HBr*": "no bond to the slab"}, "along_the_path": {"before": {"eV_against_the_top_on_the_structures_mesh": -2.25, "parting_Ti1–Br3_Å": 2.59, "forming_Br3–H4_Å": 3.61, "bonded": "Ti to 4 Al and 1 Ti; Br to 1 Al (×2); H to 1 Al and 2 Ti"}, "top": {"eV_against_the_top_on_the_structures_mesh": 0.0, "parting_Ti1–Br3_Å": 4.23, "forming_Br3–H4_Å": 1.62, "bonded": "Ti to 4 Al and 1 Ti; Br to 1 Al"}, "after": {"eV_against_the_top_on_the_structures_mesh": -0.04, "parting_Ti1–Br3_Å": 5.21, "forming_Br3–H4_Å": 1.47, "bonded": "Ti to 4 Al and 1 Ti; Br to 1 Al"}}, "at_the_top": {"bonds_to_the_slab_Å": {"Ti1–Ti(s)": [2.51], "Ti1–Al(s)": [2.76, 2.77, 2.78, 2.81], "Br2–Al(s)": [2.71]}, "own_bonds_Å": {"Ti1–Br2": 2.5, "Br3–H4": 1.62}, "bader_charge_e": -0.28, "bader_charges_e": {"Ti1": 0.78, "Br2": -0.69, "Br3": -0.38, "H4": 0.0}, "work_function_eV": {"clean": 4.29, "with_it": 4.58}, "d_band_centre_of_the_bonded_atoms_when_clean_eV": 1.13, "moment_of_the_cell_μB": 0.74, "largest_move_of_a_slab_atom_Å": 0.15, "wavenumbers_cm-1": "126i 24 25 32 53 97 139 188 274 358 462 742", "structure_Å": "Ti1 0.00 0.00 1.15; Br2 -1.47 -1.28 2.72; Br3 3.62 -1.54 2.70; H4 4.13 -1.51 1.17; Ti(s) -0.11 -0.11 -1.35; Al(s) 2.08 -1.45 0.01; Al(s) -2.12 -1.51 0.10; Al(s) 2.16 1.30 0.02; Al(s) -2.13 1.35 0.01"}}, "doubts": ["Some of these results are doubtful; see the notes after them."], "notes_on_the_results": {"doubts": ["TiBr2* has a moment, but r²SCAN+rVV10 would make the whole slab a magnet. So that method ran without spin, and its energy includes rev-vdW-DF2's change with spin, of -0.02 eV.", "TiBr2* has a moment in RPBE that differs from rev-vdW-DF2's by over 2 μB, so that energy may include the slab's own magnetism.", "TiBr* has a moment, but r²SCAN+rVV10 would make the whole slab a magnet. So that method ran without spin, and its energy includes rev-vdW-DF2's change with spin, of -0.04 eV.", "The top has a moment, but r²SCAN+rVV10 would make the whole slab a magnet. So that method ran without spin, and its energy includes rev-vdW-DF2's change with spin, of -0.05 eV."]}, "run_times": ["a search for a fragment's poses with the learned potential PET-MAD (87 atoms): 182 s on 16 vCPUs (Intel Xeon).", "a search for a step's saddles with the learned potential PET-MAD (88 atoms): 1,521 s on 16 vCPUs (AMD EPYC).", "rev-vdW-DF2 search for a saddle and its ends in our DFT code, with the learned potential PET-MAD choosing the steps (88 atoms): 1,238 s on 16 vCPUs (AMD EPYC).", "rev-vdW-DF2 relaxation of a slab in our DFT code (84 atoms): 24 s on 16 vCPUs (AMD EPYC).", "rev-vdW-DF2 single point on a slab in our DFT code, with a search for lower electronic states, 4 runs (84 to 88 atoms): 22 to 260 s each on 16 vCPUs (AMD EPYC).", "r²SCAN+rVV10 single point on a slab in our DFT code, with a search for lower electronic states, 2 runs (84 to 88 atoms): 85 to 130 s each on 16 vCPUs (AMD EPYC).", "optB88-vdW single point on a slab in our DFT code, with a search for lower electronic states, 2 runs (84 to 88 atoms): 35 to 318 s each on 16 vCPUs (AMD EPYC).", "RPBE single point on a slab in our DFT code, with a search for lower electronic states, 2 runs (84 to 88 atoms): 26 to 355 s each on 16 vCPUs (AMD EPYC).", "searches for saddles and their ends with a learned potential, and not DFT (88 atoms): 26 s on one shared H100.", "rev-vdW-DF2 force constants of an adsorbate by finite differences in our DFT code (88 atoms): 429 s on 16 vCPUs (AMD EPYC)."]}